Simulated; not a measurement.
{"formula": "BaB2O4", "space_group": "Pbcn", "property": "refractive index and optical absorption", "method": {"name": "r²SCAN by independent particles, moved to HSE06's gap, without excitons, local fields, phonons or spin–orbit coupling", "program": "dft", "known_error": "In our tests on 54 crystals with direct gaps over 1.2 eV, it missed the refractive index measured below the gap by 3% on average, while Abbe numbers were about a quarter too high, and absorption near the edge was often only half the measured."}, "notes": ["The onsets share the error of HSE06's gap. In our tests on 19 crystals other than halides to which it gave over 6 eV, HSE06 missed the measured gap, mostly an edge of absorption, by 0.65 eV on average, and was usually too narrow.", "The remaining notes are on the crystal's structure and ground state.", "The gap in r²SCAN is typically 20 to 30% too narrow, by our tests."], "values": {"refractive_index_at_long_wavelengths": 1.62, "electronic_permittivity": 2.61, "refractive_index_at_589_nm": 1.63, "refractive_index_at_589_nm_by_polarisation": {"along a": 1.67, "along b": 1.64, "along c": 1.58}, "birefringence_at_long_wavelengths": 0.094, "birefringence_at_589_nm": 0.098, "abbe_number": 68, "onset_of_direct_absorption_at_1_per_μm_eV": 6.86, "onset_above_band_gap_eV": 0.4, "onset_of_direct_absorption_at_10_per_μm_eV": 8.05, "direct_absorption_at_589_nm_per_μm": 0, "efficiency_of_an_ideal_solar_cell_0.5_μm_thick_by_direct_absorption_percent": 0.0}, "measured": ["Measured on BaB2O4 (β, R3c): refractive index 1.66 (single crystal).", "Measured on BaB2O4 (β, R3c): refractive index 1.66 (single crystal, at 1064 nm, in the basal plane, 293 K).", "Measured on BaB2O4 (R3c): refractive index 1.5525 (single crystal, at 589.3 nm, along c).", "Measured on BaB2O4 (R3c): refractive index 1.6551 (at 1064 nm, in the basal plane).", "Measured on BaB2O4 (β, R3c): refractive index 1.5555 (single crystal, along c).", "Measured on BaB2O4 (β, R3c): refractive index 1.66 (single crystal, in the basal plane).", "Measured on BaB2O4 (R3c): refractive index 1.5501 (single crystal, at 643.85 nm, along c).", "Measured on BaB2O4 (beta, R3c): size of the birefringence 0.118.", "Measured on BaB2O4 (β, R3c): size of the birefringence 0.11 (single crystal, approximate)."], "structure": {"cell": {"a": 12.502, "b": 4.415, "c": 7.155}, "sites": [["Ba", "4c", 0, 0.24, 0.25], ["B", "8d", 0.1964, 0.3296, 0.6181], ["O", "8d", 0.0962, 0.2404, 0.5898], ["O", "8d", 0.2143, 0.3559, 0.1369]], "relaxed_in": "r²SCAN", "starting_structure": "a guess, made by putting other elements into another crystal's structure, and relaxing or resizing it with learned potentials"}, "ground_state": {"method": "r²SCAN", "program": "dft", "energy_above_hull_meV_per_atom": 18, "magnetic_order": "none"}, "notes_on_the_results": {"notes": ["Every transition is moved up by 1.19 eV, which makes the least direct gap 6.51 eV, as in HSE06. The band gap in HSE06 is 6.46 eV, and without phonons nothing is absorbed between the two.", "The transition across r²SCAN's least direct gap, at Γ, is forbidden or nearly so: its Kane energy 2|p|²/m is under 0.01 eV. The first transition at that point whose mean Kane energy is 1 eV or more lies 1.79 eV higher.", "Direct absorption that is under 1 per μm, but can still matter in a thick piece, begins at the least direct gap of 6.51 eV.", "Some polarisation reaches 1 per μm at 6.58 eV, and at 7.33 eV all of them do, a spread of 0.75 eV. By axis, it is first reached at 7.33 eV along a, 6.58 eV along b and 7.16 eV along c.", "Up to 14 eV, the mean ε₂, smoothed by 0.1 eV, has peaks of 2.0 at 8.7 eV, 2.8 at 9.7 eV and 3.3 at 11.0 eV.", "The remaining notes are on the crystal's structure and ground state.", "The crystal lies 18 meV per atom above another structure of this formula, one from our own calculations in space group P2_1/c.", "Another structure of this formula, a measured one (COD 2015570) in space group R3c, lies 9 meV per atom below the crystal."]}, "run_times": {"this_property": ["HSE06 single point with band energies (28 atoms, 18 k-points, bands at 7 k-points): 22 s on 16 vCPUs (AMD EPYC).", "r²SCAN single point with independent-particle optics (28 atoms, 48 k-points, 24-point k-mesh for the optics, 185 bands, k·p interpolation between the k-points): 68 s on 4 vCPUs (AMD EPYC).", "r²SCAN single point with independent-particle optics (28 atoms, 48 k-points, 1 k-point for the optics, 73 empty bands): 27 s on 4 vCPUs (AMD EPYC).", "Together these used 12 vCPU-minutes."]}}